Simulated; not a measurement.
{"formula": "TiPd8Sb2", "space_group": "Immm", "property": "plasma frequency and Fermi velocity", "method": {"name": "r²SCAN", "program": "The DFT code and BoltzTraP2 26.3.1", "known_error": "In our tests on 28 metals, its plasma frequencies missed the measured ones by 13% in the median and were mostly too high, most of all in the magnets Fe and FeSn, at 1.7 and 2.6 times the measured."}, "notes": ["BoltzTraP2 interpolated the bands from 1319 irreducible k-points. The sums over the Fermi surface are at 300 K, without spin–orbit coupling. The plasma frequency is Drude's, unscreened. All electrons are taken to have one mean free path λ, which isn't calculated. Correlations that make electrons heavier are left out."], "structure": {"cell": {"a": 3.989, "b": 7.489, "c": 12.148}, "sites": [["Ti", "2a", 0, 0, 0], ["Pd", "4h", 0, 0.222, 0.5], ["Pd", "4j", 0.5, 0, 0.1451], ["Pd", "8l", 0, 0.2594, 0.1633], ["Sb", "4i", 0, 0, 0.3268]], "relaxed_in": "r²SCAN", "starting_structure": "a calculated one from the Alexandria database"}, "values": {"plasma_frequency_eV": 2.64, "rms_fermi_velocity_1e5_m_per_s": 4.02, "resistivity_times_mean_free_path_1e-16_ohm_m2": 32.3, "lowest_plasma_frequency_eV": 2.14, "highest_plasma_frequency_eV": 3.2, "resistivity_times_mean_free_path_along_best_axis_1e-16_ohm_m2": 23.0, "resistivity_times_mean_free_path_along_worst_axis_1e-16_ohm_m2": 44.6}, "ground_state": {"method": "r²SCAN", "program": "dft", "energy_above_hull_meV_per_atom": 30, "magnetic_order": "none"}, "notes_on_the_results": {"notes": ["The plasma frequency is 3.20 eV along b, 2.48 along c and 2.14 along a, with a root mean square of 2.64. On their own k-mesh, these sums have 0.27 states per eV and atom at the Fermi level.", "The resistivity times λ is 23.0 × 10⁻¹⁶ Ω m² along b, 36.8 along c and 44.6 along a, with a harmonic mean of 32.3."]}, "run_times": {"this_property": ["r²SCAN single point with band energies, 8 runs (11 atoms, 288 k-points): from 11 s (bands at 77 k-points) to 39 s (bands at 660 k-points) on 16 vCPUs (AMD EPYC), summing to 3.3 min.", "BoltzTraP2, band interpolation and Boltzmann transport, 4 runs (11 atoms, 5 bands): from 4 s (77 irreducible k-points) to 9 s (1,319 irreducible k-points) on 4 vCPUs (AMD EPYC), summing to 21 s.", "Together these used 54 vCPU-minutes."]}}